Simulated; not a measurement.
{"formula": "Ag3Zn", "space_group": "P6_3/mmc", "property": "relaxed structure and formation energy", "method": {"name": "r²SCAN", "program": "dft", "known_error": "On alloys and other crystals with few anions or none in our tests, it missed measured formation enthalpies by 0.05 eV per atom and volumes by 1.5% on average. Its competing phases and elements may have used any of our builds. Put on one zero, their energies agreed within 0.13 meV per atom in nine of ten, but about one magnetic run in fifty ended in another state."}, "notes": ["A learned potential took the relaxation's first steps, and DFT finished it. No distortion of lower symmetry was looked for, except any that an order of spins or orbitals brings, so the crystal may be unstable against one.", "The hull is built from a list of measured and predicted phases of these elements, in the same method. Most of those were relaxed by a learned potential and then loosely by DFT, which in a few left the potential's cell as it was.", "In our tests the cohesive energies of 22 transition metals missed by 0.4 eV per atom on average, and a compound carries its elements' errors in proportion.", "The states at the Fermi level are averaged over about 0.1 eV.", "The formation energy is relative to fcc Ag and hcp Zn.", "The relaxed crystal is itself among the listed phases, one from the Materials Project."], "caution": "Some of these results are doubtful; see the notes after them.", "structure": {"cell": {"a": 5.723, "c": 4.64}, "sites": [["Ag", "6h", 0.8313, 0.6626, 0.25], ["Zn", "2c", "1/3", "2/3", 0.25]], "relaxed_in": "r²SCAN", "before_relaxation": {"source": "a calculated one from the Materials Project", "space_group": "P6_3/mmc", "cell": {"a": 5.689, "c": 4.7}, "sites": [["Ag", "6h", 0.8316, 0.6632, 0.25], ["Zn", "2c", "1/3", "2/3", 0.25]]}}, "values": {"formation_energy_eV_per_atom": -0.011, "energy_above_hull_meV_per_atom": 17, "cohesive_energy_eV_per_atom": 2.53, "band_gap_eV": 0.0, "states_at_fermi_level_per_eV_per_atom": 0.24, "unenhanced_sommerfeld_coefficient_mJ_per_K2_per_mol_of_atoms": 0.56, "density_g_per_cm3": 9.81, "volume_Å3_per_atom": 16.45, "magnetic_order": "none", "dimensions_of_bonding": 3, "is_polar": false, "nearest_neighbours_Å": {"Ag–Ag": 2.83, "Ag–Zn": 2.84}, "neighbours": {"Ag": "8 Ag (2 at 2.83, 4 at 2.86 and 2 at 2.90 Å) and 4 Zn (2 at 2.84 and 2 at 2.86 Å) [anticuboctahedron]", "Zn": "12 Ag (6 at 2.84 and 6 at 2.86 Å) [anticuboctahedron]"}, "lowest_mixture_of_other_formulas": [{"formula": "Ag2Zn", "space_group": "P-62m", "share_of_atoms": 0.75, "formation_energy_eV_per_atom": -0.038, "structure_is_from": "Alexandria"}, {"formula": "Ag", "share_of_atoms": 0.25}], "energy_above_that_mixture_meV_per_atom": 17}, "notes_on_the_results": {"notes": ["Another structure of this formula, one from the Materials Project in space group Pm-3m, lies 3 meV per atom below the crystal, which counts as a tie, and has nearly the same volume.", "No lower state came from starting with parallel spins."]}, "run_times": {"relaxation_and_ground_state": ["r²SCAN single point, 5 runs (8 atoms): from 7 s (80 k-points, spin-polarised) to 16 s (891 k-points) on 4 vCPUs (AMD EPYC), summing to 52 s.", "r²SCAN relaxation (8 atoms, 392 k-points, 6 steps): 14 s on 4 vCPUs (AMD EPYC).", "r²SCAN relaxation (8 atoms, 891 k-points, 5 steps): 10 s on 16 vCPUs (AMD EPYC).", "r²SCAN single point with band energies (8 atoms, 441 k-points, bands at 152 k-points): 20 s on 4 vCPUs (AMD EPYC).", "Together these used 8.4 vCPU-minutes."]}}